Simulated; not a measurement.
{"formula": "Ni6SnGe", "space_group": "P-6m2", "property": "Mössbauer parameters", "of": {"nucleus": "119Sn"}, "method": {"name": "r²SCAN", "program": "dft", "known_error": "In our tests its isomer shifts missed 27 measured ones by 0.12 mm/s on average, and its splittings were typically a quarter off, and too large for tin(II)."}, "notes": ["The parameters are for atoms at rest. Velocities are for the γ ray of 23.87 keV. The splitting has the sign of eQVzz, for the excited level's tabulated quadrupole moment Q of −132 mb (Stone, IAEA, INDC(NDS)-0833, 2021).", "The isomer shift is against CaSnO₃ or SnO₂, from the density at the nucleus by a straight line that is fitted to the measured shifts of 27 sites. How well it ranks similar crystals hasn't been tested.", "Spin–orbit coupling is left out, which can move the gradients at and beside Sn. In our tests it moved some heavy elements' by next to nothing, and Bi's in Bi₂Se₃ by over half."], "values": {"sites": {"Sn": {"isomer_shift_mm_per_s": 1.3, "quadrupole_splitting_mm_per_s": 0.12, "Vzz_1e21_V_per_m2": -1.46, "asymmetry": 0, "Vzz_axis": "along c"}}}, "structure": {"cell": {"a": 5.144, "c": 4.125}, "sites": [["Ni", "3j", 0.5002, 0.4998, 0], ["Ni", "3k", 0.8262, 0.1738, 0.5], ["Sn", "1a", 0, 0, 0], ["Ge", "1d", "1/3", "2/3", 0.5]], "relaxed_in": "r²SCAN", "starting_structure": "a calculated one from the Alexandria database"}, "ground_state": {"method": "r²SCAN", "program": "dft", "energy_above_hull_meV_per_atom": 50, "magnetic_order": "none"}, "notes_on_the_results": {"notes": ["By Löwdin's projections, Sn's valence shell holds 1.42 s and 3.14 p electrons, of which the p orbital along the axis of Vzz holds 1.08 electrons, and the two across it 1.03 each on average. These counts move charge from anions to cations, so they compare only between sites with like neighbours, and to about 0.03 electron. In our tests an imbalance of under 0.2 electron followed the gradient poorly. In a few test crystals an s electron was worth about +3.6 mm/s of shift, and a p electron −0.4.", "The remaining notes are on the crystal's structure and ground state.", "Another structure of this formula, one built by analogy with a form of Ni₆GeSi, in space group P4/mmm, lies 40 meV per atom below the crystal."]}, "run_times": {"this_property": ["r²SCAN single point with electric field gradients (8 atoms, 5,120 k-points): 24 s on 16 vCPUs (AMD EPYC).", "r²SCAN single point with electric field gradients (8 atoms, 2,352 k-points): 50 s on 4 vCPUs (Intel Xeon).", "r²SCAN single point (8 atoms, 1,200 k-points): 73 s on 4 vCPUs (Intel Xeon).", "Together these used 15 vCPU-minutes."]}}